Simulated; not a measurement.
{"material": "amorphous SiO₂/largely crystalline HfO₂ with an oxide layer of 75% Gd and 25% Be", "family": "dipole layers between amorphous silica and largely crystalline hafnia", "design": {"dopant": "Be", "codopant": "Gd", "share": 75}, "added_cations_1e14_per_cm2": {"Be": 1.81, "Gd": 5.44}, "method": "Learned potentials made this structure. NEP89 quenched the two films, and PET-MAD relaxed them, and then, with every mass set to 25 u, melted the middle of the stack at 5000 K, held it at 3200 K for 4.5 ps, cooled it to 1400 K in 9 ps and then to 100 K, and relaxed it. r²SCAN in VASP at 420 eV (PAW, Γ point, dipole correction) then relaxed it for up to 12 steps, towards 0.12 eV/Å. Atoms tagged 0 stayed where the potentials put them, and those tagged 2 moved as one body. A threshold shift is the vacuum step of a blank, which is the same stack with a layer of HfO₂, less this stack's. The learned potential is poor for open 4f shells, so it melted Y in place of Gd, and only the DFT relaxation tells the two apart. There Gd is trivalent, with its 4f electrons held in the core, so their levels are left out of the gap. Our DFT code has no PAW file of Eu, Gd or Yb with 4f in the core, so VASP calculated these cells. The undoped ones are our DFT code's.", "check_against_measurements": "This method missed its check: for six elements, differences between mean shifts were 0.32 V off, where 0.25 was allowed and predicting no change gives 0.44. That supports a large change's direction, and not its size. The other quantities are unchecked. No measured shift was compared for Be. Measured with Gd alone, in other stacks: about −0.35 V from a cap of unknown dose, though +0.11 V without the gate's silicon overlayer (Caraveo-Frescas et al., Applied Physics Letters, 2012).", "limits": "There is no silicon channel, gate metal or fixed charge, and the layer was put at the interface by hand. The potentials have no explicit long-range electrostatics. PET-MAD's energies favour large dipoles more than r²SCAN's do, so it probably exaggerates differences between layers. The slab's free faces can set its gap. The melt's height is fixed by an assumed volume for each oxide, which the added thickness mostly repeats.", "note": "This is one small glass. Its step scatters from glass to glass by 0.6 to 1.2 V, depending on the layer, so only the mean of many is a prediction. A state's shares are of its weight inside VASP's PAW spheres, and another division would give other shares.", "zero_of_the_shifts": "The blank only adds HfO₂ to HfO₂, which should shift nothing, yet its vacuum step lies 0.26 ± 0.05 V from that of the stack with no layer, for an unknown cause. So the zero of these shifts is unsure by about that much, and those from the blank were mostly more negative than the measured ones.", "threshold_shift_of_all_cells_V": {"mean": -0.339, "standard_error": 0.062, "cells": 125, "mean_from_the_stack_with_no_layer": -0.072}, "r2SCAN": {"vacuum_step_hafnia_less_silica_eV": -2.298, "slab_gap_eV": 3.766, "highest_filled_state_shares": {"Si": 0.0, "O": 0.96, "Hf": 0.0, "Gd": 0.03, "Be": 0.01}, "lowest_empty_state_shares": {"Si": 0.0, "O": 0.15, "Hf": 0.85, "Gd": 0.0, "Be": 0.0}, "threshold_shift_V": 0.604, "largest_force_left_eV_per_angstrom": 0.233, "dopants": {"Be": {"effective_coordination_number": 2.94, "oxygen_bond_angstrom": 1.539, "share_of_its_oxygens_on_Si": 0.5, "share_of_its_oxygens_on_Hf": 0.5}, "Gd": {"effective_coordination_number": 5.06, "oxygen_bond_angstrom": 2.274, "share_of_its_oxygens_on_Si": 0.75, "share_of_its_oxygens_on_Hf": 0.46}}, "Si_O_Si_bridges": 36, "oxygens_on_one_Si": 24, "O_O_bonds": 0}, "structure_from_the_learned_potentials": {"cell_angstrom": [10.5, 10.5, 29.0], "elements": "Si O O O O O Si O O O O O Si Si O Si O O O Si O O O Si O Si Si Si O O Si Si O Si Si Si O O O Si Si O Si O O Si O O O O O Si O Si O O O O Si O Si O Si O O O O O O O O O O O O O O O Hf Hf O O O O O Hf Hf Hf Hf O O O O O O O Hf O Hf Hf O Hf O Hf Hf O O O O O Hf O O O O O O Hf O O O Hf O O Hf Hf O Hf O O Hf O Hf Hf O Hf O O O O O O Hf Hf O O O Gd Gd Gd O Gd O O O Be O Gd O O Be O Gd", "tags": "1101111100111111100001001000011101100010000010000010101010100010111001111112221212212121112122112122222122211121121221121211111222122122111222111111111111111111111", "positions_angstrom": [[9.771, 1.794, 11.937], [1.913, 9.31, 13.523], [5.498, 1.942, 7.858], [5.878, 7.642, 14.05], [5.463, 0.064, 14.775], [0.119, 8.704, 11.674], [1.987, 6.11, 9.398], [4.88, 10.282, 17.502], [8.62, 5.064, 6.758], [3.021, 6.167, 8.065], [3.818, 1.14, 12.453], [9.364, 6.364, 11.592], [5.422, 8.986, 10.799], [9.588, 3.732, 16.176], [2.054, 10.35, 11.019], [6.214, 6.337, 13.106], [7.7, 4.248, 11.392], [2.45, 4.68, 5.855], [6.457, 4.384, 8.087], [3.416, 8.642, 6.319], [3.221, 0.674, 7.498], [8.153, 5.908, 9.342], [1.993, 8.897, 7.115], [6.089, 3.212, 7.036], [8.252, 1.461, 12.492], [8.752, 9.887, 7.38], [2.376, 6.126, 6.55], [6.188, 8.374, 7.87], [5.011, 3.895, 6.032], [3.544, 1.928, 9.965], [9.826, 7.616, 12.602], [3.462, 0.645, 10.963], [9.232, 0.253, 6.081], [7.946, 5.76, 10.93], [5.943, 0.026, 16.32], [0.744, 7.982, 7.642], [3.233, 3.182, 7.851], [9.786, 8.64, 7.553], [1.11, 7.498, 9.158], [7.53, 5.58, 7.874], [8.826, 3.444, 6.66], [0.48, 1.343, 7.698], [0.002, 1.269, 6.139], [3.533, 9.895, 5.289], [0.973, 4.906, 9.706], [3.462, 3.5, 6.252], [7.404, 2.807, 6.188], [4.726, 8.61, 7.252], [8.807, 0.345, 8.7], [3.287, 2.171, 5.345], [4.369, 8.009, 11.593], [3.953, 1.818, 8.4], [9.998, 3.3, 12.503], [2.821, 0.724, 5.892], [0.204, 0.673, 12.661], [9.991, 2.781, 5.732], [6.199, 9.661, 12.041], [9.069, 2.975, 8.202], [1.087, 9.873, 12.234], [6.768, 6.92, 7.452], [9.789, 1.638, 8.759], [0.836, 6.633, 6.712], [2.072, 4.284, 15.174], [7.237, 9.408, 7.206], [4.503, 10.181, 10.186], [10.12, 1.795, 10.339], [2.774, 6.08, 10.854], [3.229, 7.18, 5.638], [1.272, 0.677, 5.378], [8.703, 8.389, 13.404], [8.671, 2.958, 15.1], [6.192, 8.432, 9.496], [10.123, 8.67, 16.152], [9.099, 5.275, 19.974], [8.959, 1.934, 20.048], [10.158, 5.351, 23.662], [2.101, 5.356, 23.701], [7.669, 3.608, 21.893], [2.861, 5.562, 18.216], [0.953, 0.101, 23.282], [6.278, 9.096, 19.698], [10.196, 3.6, 21.705], [2.102, 8.85, 23.701], [6.907, 7.274, 17.753], [4.903, 5.362, 23.643], [10.465, 0.162, 19.589], [3.534, 8.855, 22.167], [10.49, 3.407, 19.626], [7.826, 3.495, 13.309], [3.706, 8.861, 19.993], [4.904, 1.862, 23.645], [1.068, 4.982, 19.047], [10.195, 7.102, 21.705], [4.944, 7.107, 21.684], [8.838, 5.103, 16.513], [2.101, 4.465, 13.538], [8.786, 5.358, 22.189], [2.214, 5.639, 16.119], [8.786, 1.858, 22.189], [0.954, 7.103, 23.284], [7.671, 7.11, 21.894], [6.194, 0.11, 23.277], [4.903, 8.86, 23.641], [5.378, 7.389, 16.15], [0.955, 3.602, 23.284], [2.415, 0.102, 21.883], [4.943, 3.606, 21.688], [1.49, 9.843, 18.816], [5.508, 5.542, 15.892], [3.752, 5.313, 20.053], [6.196, 3.609, 23.276], [9.567, 3.02, 17.725], [6.705, 1.427, 16.619], [7.343, 5.36, 23.706], [1.067, 1.866, 19.701], [2.418, 3.606, 21.886], [10.158, 8.859, 23.661], [7.862, 1.87, 18.279], [4.285, 7.05, 17.925], [2.105, 1.852, 23.701], [4.088, 3.904, 17.914], [6.196, 7.11, 23.273], [6.316, 5.507, 19.688], [9.415, 6.965, 18.073], [5.402, 7.337, 19.591], [7.86, 5.546, 18.251], [1.82, 7.322, 18.824], [3.535, 1.855, 22.169], [7.346, 1.862, 23.711], [7.668, 0.112, 21.895], [5.162, 3.607, 19.573], [7.343, 8.861, 23.707], [3.534, 5.357, 22.169], [4.928, 0.13, 19.549], [2.415, 7.105, 21.882], [8.786, 8.861, 22.188], [8.993, 0.144, 18.067], [9.544, 8.759, 19.934], [3.619, 8.149, 15.391], [4.942, 0.108, 21.688], [10.163, 1.852, 23.657], [10.194, 0.099, 21.702], [0.033, 6.902, 19.642], [8.69, 8.733, 17.411], [6.823, 6.746, 11.609], [0.644, 3.676, 15.689], [3.912, 1.897, 20.072], [4.169, 9.271, 13.575], [0.743, 5.022, 11.864], [1.378, 7.778, 15.231], [5.979, 2.982, 13.924], [7.509, 10.097, 13.602], [6.859, 3.698, 18.026], [0.437, 6.79, 13.476], [7.059, 9.298, 16.185], [2.406, 8.715, 19.123], [3.41, 3.313, 15.243], [5.489, 3.461, 16.134], [6.293, 1.673, 19.472], [4.779, 5.574, 12.656], [3.99, 6.515, 11.638], [7.319, 5.381, 13.778], [4.052, 3.312, 13.084]]}, "structure_after_r2SCAN": {"cell_angstrom": [10.5, 10.5, 29.0], "elements": "Si O O O O O Si O O O O O Si Si O Si O O O Si O O O Si O Si Si Si O O Si Si O Si Si Si O O O Si Si O Si O O Si O O O O O Si O Si O O O O Si O Si O Si O O O O O O O O O O O O O O O Hf Hf O O O O O Hf Hf Hf Hf O O O O O O O Hf O Hf Hf O Hf O Hf Hf O O O O O Hf O O O O O O Hf O O O Hf O O Hf Hf O Hf O O Hf O Hf Hf O Hf O O O O O O Hf Hf O O O Gd Gd Gd O Gd O O O Be O Gd O O Be O Gd", "tags": "1101111100111111100001001000011101100010000010000010101010100010111001111112221212212121112122112122222122211121121221121211111222122122111222111111111111111111111", "positions_angstrom": [[9.968, 1.739, 11.887], [2.052, 9.239, 13.548], [5.498, 1.942, 7.858], [6.06, 7.572, 13.924], [5.747, 0.036, 14.674], [0.249, 8.648, 11.707], [2.024, 6.124, 9.387], [5.133, 10.344, 17.352], [8.62, 5.064, 6.758], [3.021, 6.167, 8.065], [3.967, 1.016, 12.419], [9.547, 6.335, 11.551], [5.533, 8.976, 10.762], [9.948, 3.64, 15.97], [2.174, 10.253, 11.018], [6.396, 6.276, 12.982], [7.957, 4.214, 11.278], [2.45, 4.68, 5.855], [6.457, 4.384, 8.087], [3.416, 8.642, 6.319], [3.221, 0.674, 7.498], [8.278, 5.926, 9.268], [1.993, 8.897, 7.115], [6.089, 3.212, 7.036], [8.431, 1.447, 12.363], [8.752, 9.887, 7.38], [2.376, 6.126, 6.55], [6.188, 8.374, 7.87], [5.011, 3.895, 6.032], [3.581, 1.9, 9.982], [9.97, 7.542, 12.621], [3.559, 0.573, 10.927], [9.232, 0.253, 6.081], [8.153, 5.748, 10.849], [6.247, -0.059, 16.204], [0.744, 7.982, 7.642], [3.233, 3.182, 7.851], [9.786, 8.64, 7.553], [1.117, 7.492, 9.158], [7.53, 5.58, 7.874], [8.826, 3.444, 6.66], [0.48, 1.343, 7.698], [0.002, 1.269, 6.139], [3.533, 9.895, 5.289], [1.064, 4.876, 9.683], [3.462, 3.5, 6.252], [7.404, 2.807, 6.188], [4.726, 8.61, 7.252], [8.807, 0.345, 8.7], [3.287, 2.171, 5.345], [4.502, 7.987, 11.559], [3.953, 1.818, 8.4], [10.217, 3.226, 12.49], [2.821, 0.724, 5.892], [0.355, 0.613, 12.658], [9.991, 2.781, 5.732], [6.351, 9.649, 11.969], [9.069, 2.975, 8.202], [1.231, 9.798, 12.257], [6.768, 6.92, 7.452], [9.789, 1.638, 8.759], [0.836, 6.633, 6.712], [2.419, 4.157, 15.018], [7.237, 9.408, 7.206], [4.612, 10.159, 10.121], [10.272, 1.756, 10.298], [2.872, 6.109, 10.809], [3.229, 7.18, 5.638], [1.272, 0.677, 5.378], [8.806, 8.276, 13.391], [8.902, 2.916, 14.976], [6.281, 8.395, 9.479], [10.291, 8.652, 16.05], [9.599, 5.144, 19.763], [9.447, 1.839, 19.834], [10.707, 5.229, 23.424], [2.65, 5.234, 23.463], [8.218, 3.486, 21.655], [3.323, 5.426, 18.027], [1.502, -0.021, 23.044], [6.786, 8.99, 19.297], [10.745, 3.478, 21.466], [2.652, 8.728, 23.463], [7.292, 7.054, 17.543], [5.452, 5.24, 23.405], [10.935, 0.041, 19.352], [4.083, 8.733, 21.928], [10.963, 3.287, 19.39], [8.074, 3.466, 13.165], [4.212, 8.738, 19.773], [5.454, 1.74, 23.406], [1.545, 4.876, 18.873], [10.744, 6.98, 21.467], [5.493, 6.985, 21.446], [9.308, 5.06, 16.318], [2.432, 4.451, 13.406], [9.335, 5.236, 21.951], [2.571, 5.464, 16.014], [9.335, 1.736, 21.95], [1.503, 6.981, 23.045], [8.22, 6.988, 21.655], [6.743, -0.012, 23.038], [5.452, 8.738, 23.402], [5.687, 7.28, 15.973], [1.504, 3.48, 23.045], [2.964, -0.02, 21.645], [5.492, 3.484, 21.45], [1.948, 9.676, 18.633], [5.722, 5.429, 15.7], [4.254, 5.202, 19.841], [6.745, 3.487, 23.038], [9.979, 2.943, 17.518], [7.159, 1.257, 16.466], [7.892, 5.238, 23.468], [1.52, 1.741, 19.403], [2.967, 3.484, 21.648], [10.708, 8.736, 23.422], [8.32, 1.762, 18.075], [4.699, 6.94, 17.777], [2.654, 1.73, 23.463], [4.517, 3.763, 17.741], [6.745, 6.988, 23.035], [6.806, 5.377, 19.499], [9.793, 6.888, 17.93], [5.896, 7.208, 19.356], [8.324, 5.406, 18.063], [2.264, 7.201, 18.562], [4.084, 1.733, 21.931], [7.895, 1.74, 23.473], [8.217, -0.01, 21.656], [5.652, 3.494, 19.349], [7.892, 8.739, 23.469], [4.083, 5.235, 21.93], [5.397, 0.042, 19.347], [2.964, 6.983, 21.644], [9.335, 8.739, 21.949], [9.395, 0.037, 17.916], [9.978, 8.652, 19.749], [3.897, 8.097, 15.376], [5.491, -0.014, 21.45], [10.712, 1.73, 23.419], [10.743, -0.024, 21.464], [0.5, 6.782, 19.411], [8.923, 8.628, 17.366], [7.014, 6.709, 11.514], [0.978, 3.517, 15.444], [4.402, 1.784, 19.861], [4.337, 9.264, 13.541], [0.92, 4.979, 11.845], [1.59, 7.676, 15.274], [6.255, 2.867, 13.692], [7.736, 10.105, 13.487], [7.293, 3.588, 17.817], [0.585, 6.725, 13.497], [7.248, 9.127, 16.128], [2.915, 8.572, 18.872], [3.728, 3.161, 15.052], [5.854, 3.32, 15.915], [6.77, 1.563, 19.272], [4.976, 5.528, 12.499], [4.123, 6.492, 11.558], [7.504, 5.314, 13.663], [4.314, 3.226, 12.854]]}, "run_times": ["melt and quench of 2 cells with the learned potential PET-MAD, 64 runs (163 atoms): 2,070 to 7,181 s each on 4 vCPUs (AMD EPYC, Intel Xeon).", "r²SCAN relaxation in VASP, 127 runs (163 atoms): 736 to 7,932 s each on 16 vCPUs (AMD EPYC, Intel Xeon).", "HSE06 single point in VASP, 4 runs (163 atoms): 1,262 to 3,246 s each on 16 vCPUs (AMD EPYC)."]}